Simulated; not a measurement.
{"formula": "BaYCuTe3", "space_group": "Cmcm", "property": "barrier to an ion's migration", "of": {"ion": "Cu", "charge": 1, "mechanism": "interstitial", "path": "the easiest"}, "method": {"name": "HSE06 in a supercell, on paths from nudged elastic bands in the learned potential PET-MAD", "program": "The DFT code, with UPET 0.3.1 and ASE 3.30 for the paths", "known_error": "In our tests on 21 barriers of charged defects in insulators, nearly all of them vacancies, HSE06 missed the measured one by 0.16 eV on average and was too low in 17, where r²SCAN missed by 0.13 eV."}, "notes": ["The barrier is the least energy, above the lowest form of one isolated interstitial, at which the hops that were found join into an endless path. The energy to make the interstitial, its binding to other defects, and zero-point motion are left out.", "The supercell has 60 atoms and repeats every 11.4 Å, with the crystal's lattice held. The interstitial is made by adding Cu⁺, against a uniform background charge, so no polaron goes with it. The lattice is r²SCAN+rVV10's, and HSE06's own could give another barrier. Nothing is added to HSE06 for the dispersion forces that the ground state's method has. The potential has no notion of charge, so its own energies may be those of another charge.", "The potential's own figures, the hops' lengths and the size corrections come from structures that the learned potential PET-MAD relaxed and DFT didn't. The potential was trained on r²SCAN, and has no notion of charge.", "Each energy has its own size correction, for the strain between the defect and its periodic copies, which the potential finds in a cell of 240 atoms.", "HSE06 samples the supercell's whole zone with a mesh of 4 k-points.", "The search follows a limited number of forms and hops, and can miss a lower path.", "Fixed settings of the search for hops, unless a run says otherwise: BFGS relaxes the defect's forms to 0.015 eV/Å or for 150 steps, whichever comes first. Each hop is first relaxed halfway along, in up to 5 of the roomiest ways past the atoms in between. Only hops that may bear on a barrier, and a few more, get a band, by one of those ways. Another way gets one only if its middle lies below that band's top, so a lower way can be missed. A band starts with 5 to 9 images between its ends, and has springs of 1 eV/Å² and the improved tangent. FIRE moves it to 0.3 eV/Å or for 25 steps, and then, with its top image climbing and looser limits for the others, to 0.04 eV/Å or for 80 steps. A band that passes a resting place is split there. A top image that hasn't settled is then moved on its own, by BFGS. A hop is given up if its ends relax to other places, if over 0.12 eV/Å is left on its top image, or if an atom jumps over 2.2 Å between images. In a larger cell BFGS relaxes each form and saddle to 0.01 eV/Å or for 110 steps, with a saddle kept from moving along its unstable mode, or along its band if none is found. It counts as lost there if its fastest atom's distance to one of its 4 nearest neighbours changes by over 0.3 Å. Any band still running 120 minutes into the search is stopped, and so is any relaxation at 180 minutes.", "Fixed settings of the denser bands in PET-MAD: up to 12 hops that still have no saddle, and may decide the easiest path or the barrier that was asked for, get such bands from two starts, and keep the lower. Those have 7 to 35 images between their ends, whatever number the run has set, and springs of 5 eV/Å². FIRE moves them whole for up to 250 steps, and only then do their top images climb, by BFGS. They are given up 220 minutes into the search, and in this potential the search's other two limits on time are 180 minutes longer than usual.", "Fixed settings of DFT's correction of a hop: it takes up to 10 quasi-Newton steps, which start from the potential's force constants and move no atom over 0.2 Å. They end once the next is predicted to change the energy by under 0.02 eV, or 0.06 after the last that is allowed, and that change is added. A saddle whose first forces reach 0.15 eV/Å (rms) is also tested by a step off it, if any step is left. HSE06 takes its own such steps after the semilocal functional's, from that one's geometry and force constants wherever it has settled the cell.", "The values leave out spin–orbit coupling.", "The remaining notes are on the crystal's structure and ground state.", "r²SCAN+rVV10 puts Cu's and Ag's filled d levels too high, so such a compound's gap is typically 0.6 to 1.1 eV too narrow, and can close.", "With spin–orbit coupling a gap in r²SCAN+rVV10 is usually too narrow, so it needn't be nearer the real one than the gap without."], "values": {"barrier_eV": 0.72, "path_crosses_the_crystal": "along a", "hops_calculated_in_DFT": [{"between": "form A and form A", "length_Å": 3.08, "saddle_above_the_lowest_form_eV": 0.72}], "neighbours_of_the_moving_ion": {"at_the_limiting_saddle": "2 Te at 2.40 Å and 2 Ba at 3.30 Å", "nearest_other_atom_there": "Te at 3.72 Å", "nearest_Te_there_had_they_not_moved": "2.11 Å"}, "size_correction_in_the_barrier_eV": -0.03, "by_the_learned_potential_alone": {"barrier_eV": 0.73, "energies_along_the_limiting_hop_without_size_correction_eV": [0.0, 0.16, 0.57, 0.76, 0.56, 0.19, 0.01], "limiting_hop_bows_by_Å": 0.2}}, "structure": {"cell": {"a": 4.41, "b": 14.79, "c": 11.355}, "sites": [["Ba", "4c", 0, 0.2507, 0.25], ["Y", "4a", 0, 0, 0], ["Cu", "4c", 0, 0.5334, 0.25], ["Te", "4c", 0, 0.9306, 0.25], ["Te", "8f", 0, 0.3625, 0.5613]], "relaxed_in": "r²SCAN+rVV10", "starting_structure": "a measured one from the Crystallography Open Database"}, "ground_state": {"method": "r²SCAN+rVV10", "program": "dft", "energy_above_hull_meV_per_atom": 0, "magnetic_order": "none"}, "notes_on_the_results": {"notes": ["As the potential relaxes it, without DFT, the interstitial can rest in several forms. Form A is at (0.50, 0.31, 0.05), with 4 Te at 2.59 to 2.74 Å and 1 Y at 2.99 Å. Form B, which is 0.25 eV higher, is at (0.00, 0.44, 0.12), with 4 Te at 2.52 to 2.84 Å, 2 Y at 2.93 Å and 1 Cu at 2.34 Å. Form C, which is 0.77 eV higher, is a pair of Cu atoms 2.39 Å apart, in place of one on a site of Cu.", "For comparison, r²SCAN+rVV10 by the DFT code puts the limiting saddle 0.76 eV above the same form of the interstitial, with the same correction for the cell's size, where HSE06 has 0.72. r²SCAN+rVV10's forces were already small for the interstitial and the saddle, which it left as the potential had relaxed them.", "On the interstitial as the potential had relaxed it, HSE06 found forces of 0.06 eV/Å (rms), and took 1 step, which moved atoms by up to 0.03 Å. On the saddle as the potential had relaxed it, HSE06 found forces of 0.06 eV/Å (rms), and took 1 step, which moved atoms by up to 0.04 Å.", "Of 19 candidate hops, the potential has a finished band for 11. The search dropped 5 of the 19 beforehand, for lying over about 5 eV halfway or for sliding to another resting place. With no correction for the cell's size, it has the limiting hop's top at 0.76 eV. The lowest hops that this calculation left to the potential are one from form C to form C, in which 3 atoms move together, by 2.02, 1.31 and 1.21 Å, with its top at 0.83 eV; one from form B to form C, in which 3 atoms move, but not in step, by 3.20, 1.97 and 1.21 Å, at 0.88 eV; one from form A to form B, of 3.04 Å, at 1.15 eV. Those with no finished band include one from form B to form C, in which 2 atoms move, by 2.52 and 1.31 Å, whose roughly relaxed middle lies at 0.79 eV.", "HSE06's barrier was sought only for the easiest path. In the semilocal functional, the easiest path takes 0.76 eV, and joining hops into one network in all three directions takes 1.37 eV, by a calculation that rests partly on structures which only the potential relaxed.", "In the supercell the potential has 0.76 eV for the saddle that limits its own easiest path, and on the same structures, with no atom moved, a second potential, PET-OMat, has 0.76 eV."]}, "run_times": {"this_property": ["HSE06 single point (12 atoms, 24 k-points): 29 s on 16 vCPUs (Intel Xeon).", "HSE06 single point, 4 runs (61 atoms, 4 k-points, charged cell): 50 s to 3.3 min each on 32 vCPUs, summing to 7.1 min.", "r²SCAN+rVV10 single point (12 atoms, 24 k-points): 10 s on 4 vCPUs (Intel Xeon).", "r²SCAN+rVV10 single point, 2 runs (61 atoms, 4 k-points, charged cell): 20 to 23 s each on 16 vCPUs (AMD EPYC).", "The learned potential PET-MAD, relaxations and nudged elastic bands for an interstitial's hops, then single points of the smaller cell in PET-OMat (61 atoms, at least 11 paths, minima and saddles relaxed again with 241 atoms): 75 min on 16 vCPUs (AMD EPYC).", "The learned potential PET-MAD, finite-difference Hessian to precondition DFT's steps, 2 runs (61 atoms): 51 to 55 s each on 4 vCPUs (AMD EPYC).", "Together these used 24 vCPU-hours."]}}